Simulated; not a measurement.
{"formula": "OsAl2", "space_group": "I4/mmm", "property": "relaxed structure and ground state", "method": {"name": "PBE+D3", "program": "dft", "in_general": "The crystal is relaxed with density functional theory in a plane-wave PAW code, using PBE+D3, with spin. That is PBE, a GGA functional, with the D3(BJ) correction for dispersion forces. DFT starts from a learned potential's guess (PET-MAD or PET-OMat) where that lies near the starting structure, and from the starting structure too where the guess goes far. A few collinear magnetic orders are tried wherever a moment survives, and the relaxation keeps the starting symmetry unless such an order lowers it. All this is at 0 K, for perfectly ordered crystals, without zero-point energy, spin–orbit coupling or a Hubbard U."}, "structure": {"cell": {"a": 3.152, "c": 8.262}, "sites": [["Os", "2a", 0, 0, 0], ["Al", "4e", 0, 0, 0.3378]], "relaxed_in": "PBE+D3", "starting_structure": "a calculated one from the Materials Project", "before_relaxation": {"space_group": "I4/mmm", "cell": {"a": 3.155, "c": 8.303}, "sites": [["Os", "2a", 0, 0, 0], ["Al", "4e", 0, 0, 0.3387]]}}, "values": {"volume_Å3_per_atom": 13.68, "density_g_per_cm3": 9.88, "formation_energy_eV_per_atom": -0.573, "band_gap_eV": 0.31, "least_direct_gap_eV": 1.28, "magnetic_order": "none"}, "notes_on_the_results": {"notes": ["Relaxed OsAl₂: space group I4/mmm, 3 atoms in the primitive cell, 13.68 Å³ per atom, 9.88 g/cm³", "Neighbours: Os has 10 Al (8 at 2.60 and 2 at 2.79 Å) and 4 Os at 3.15 Å. Al has 5 Os (4 at 2.60 and 1 at 2.79 Å) and 5 Al (4 at 2.66 and 1 at 2.68 Å).", "Formation energy: −0.573 eV per atom, from hcp Os (space group P6_3/mmc) and fcc Al (space group Fm-3m).", "Magnetism: no moments survive from a start with parallel spins.", "Band gap (PBE+D3): 0.31 eV, indirect, from a point near k = (0.22, 0.22, 0) to a point near k = (0.31, 0.31, 1). The least direct gap is 1.28 eV, at a point near k = (0.5, 0.37, 0.48). Here k is in the reciprocal axes of the conventional cell."]}, "run_times": {"this_calculation": ["PBE+D3 single point, 3 runs (3 atoms): from 5 s (200 k-points, spin-polarised) to 6 s (864 k-points) on 4 vCPUs (Intel Xeon), summing to 17 s.", "PBE+D3 relaxation (3 atoms, 512 k-points, 6 steps): 7 s on 4 vCPUs (Intel Xeon).", "PBE+D3 single point with band energies, 3 runs (3 atoms, 512 k-points): from 4 s (bands at 56 k-points) to 6 s (bands at 286 k-points) on 4 vCPUs (Intel Xeon), summing to 15 s.", "s-dftd3, D3 dispersion energies at several volumes (3 atoms): 2 s on 4 vCPUs (AMD EPYC).", "Together these used 2.7 vCPU-minutes."]}}